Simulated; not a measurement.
{"formula": "C12H10Cu2N4O8", "space_group": "P2_1/c", "property": "magnetic ground state among collinear orders", "method": {"name": "r²SCAN+rVV10", "program": "dft", "known_error": "On insulators without a U in our tests, it told rightly whether a magnet has a net moment or is an antiferromagnet in 124 of 135, missed measured ordered moments by 0.4 μB on average, and gave an order to 9 of 22 that really have none. Its competing phases and elements may have used any of our builds. Put on one zero, their energies agreed within 0.13 meV per atom in nine of ten, but about one magnetic run in fifty ended in another state."}, "notes": ["The moments are spins alone, and a site's is that within a sphere whose radius is about 0.4 of its atom's shortest bond.", "A label such as O2 counts that element's sites, in the structure's order.", "r²SCAN binds monovalent Cu in oxides too weakly against divalent Cu and the metal, by about 0.1 eV for each Cu atom in our test against measurement. So it makes Cu₂O unstable against CuO and Cu, though the real one is stable.", "Without a U, the gap in r²SCAN+rVV10 of a compound with moments on an open d shell can be several times too narrow."], "caution": "Some of these results are doubtful; see the notes after them.", "structure": {"cell": {"a": 8.704, "b": 7.976, "c": 11.022, "beta": 115.2}, "sites": [["Cu", "4e", 0.0554, 0.1906, 0.2184], ["C", "4e", 0.091, 0.5105, 0.5227], ["C", "4e", 0.1212, 0.5744, 0.1538], ["C", "4e", 0.3078, 0.636, 0.4941], ["C", "4e", 0.3214, 0.1227, 0.4673], ["C", "4e", 0.3582, 0.0465, 0.178], ["C", "4e", 0.4215, 0.5612, 0.6111], ["O", "4e", 0.0372, 0.0519, 0.6536], ["O", "4e", 0.1049, 0.7174, 0.1976], ["O", "4e", 0.2498, 0.2418, 0.3834], ["O", "4e", 0.4353, 0.1433, 0.5808], ["N", "4e", 0.1405, 0.6094, 0.4496], ["N", "4e", 0.1915, 0.0704, 0.1338], ["H", "4e", 0.2178, 0.5656, 0.1141], ["H", "4e", 0.274, -0.0048, 0.4313], ["H", "4e", 0.3495, 0.7162, 0.4343], ["H", "4e", 0.4401, 0.1117, 0.2683], ["H", "4e", 0.4439, 0.0855, 0.8524]], "relaxed_in": "r²SCAN+rVV10", "starting_structure": "a measured one from the Crystallography Open Database"}, "values": {"magnetic_order": "antiferromagnetic", "kind_of_order_is_decided_in_this_method": true, "net_moment_μB_per_formula_unit": 0.0, "site_moments_μB": {"Cu": [0.66, -0.66], "O2": [0.06, -0.06], "O3": [0.07, -0.07], "N1": [0.04, -0.04], "N2": [0.04, -0.04]}, "list_of_orders": [{"order": "spins opposed in none of the Cu–Cu pairs at 4.23 Å, all at 5.42 Å and none at 8.14 Å", "energy_meV_per_magnetic_atom": -14.5}, {"order": "the ground state's order (spins opposed in none of the Cu–Cu pairs at 4.23 Å, all at 5.42 Å and all at 8.14 Å)", "energy_meV_per_magnetic_atom": -14.5}, {"order": "spins opposed in all of the Cu–Cu pairs at 4.23 Å, all at 5.42 Å and none at 8.14 Å", "energy_meV_per_magnetic_atom": -14.3}, {"order": "spins opposed in all of the Cu–Cu pairs at 4.23 Å, all at 5.42 Å and all at 8.14 Å", "energy_meV_per_magnetic_atom": -14.3}, {"order": "parallel spins", "energy_meV_per_magnetic_atom": 0}]}, "ground_state": {"method": "r²SCAN+rVV10", "program": "dft", "energy_above_hull_meV_per_atom": 236}, "notes_on_the_results": {"notes": ["By their coarse meshes of k-points, the list's energies can be several meV off.", "Its volume ends 7% smaller than in the measured structure from which it began. The calculation leaves out thermal and zero-point expansion.", "Spins are parallel out to 4.23 Å, and opposed in all of the Cu–Cu pairs at 5.42 Å and in all at 5.59 Å. The spins form alternating (101) layers, 2.6 Å apart.", "This is the lowest state found from 12 collinear starts. The list's distances and energies, per Cu, are from rougher runs with fewer k-points, on the structure relaxed from parallel spins. With the two compared states relaxed and with the full k-points, this state lies 14.6 meV per Cu below parallel spins. The list leaves out further states, from −14.1 up."]}}